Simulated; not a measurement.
{"formula": "PbY2I2", "space_group": "R-3m", "property": "Bader charges", "method": {"name": "r²SCAN+rVV10, with Bader's analysis of the density", "program": "our DFT code", "known_error": "In our tests on over 100 crystals, our DFT code's and VASP's mean charges of an element differed by 0.01 e in the median, and by about 0.3 e at most, in perchlorates, where our DFT code's match a calculation with all the electrons."}, "notes": ["A Bader charge is not an oxidation state: in a salt it's usually smaller, and in an alloy it also counts how the atoms share the space.", "Our own script averages the atoms' charges, and gives any maximum of the density on a bond between two like atoms of a non-metal or metalloid to those atoms.", "The values leave out spin–orbit coupling.", "The remaining notes are on the crystal's structure and ground state.", "Without spin–orbit coupling, the gap in r²SCAN+rVV10 of a compound of Pb, Bi or Po can be far wider than the real one, as it is in PbTe and Bi₂Te₃.", "With spin–orbit coupling a gap in r²SCAN+rVV10 is usually too narrow, so it needn't be nearer the real one than the gap without."], "structure": {"cell": {"a": 4.389, "c": 31.817}, "sites": [["Pb", "3a", 0, 0, 0], ["Y", "6c", 0, 0, 0.3866], ["I", "6c", 0, 0, 0.2198]], "relaxed_in": "r²SCAN+rVV10", "starting_structure": "a calculated one, made by putting other elements into a structure from the Materials Project or the Crystallography Open Database and relaxing it with the learned potential PET-OMat"}, "values": {"mean_charges_e": {"Pb": -2.03, "Y": 1.75, "I": -0.74}, "mean_basin_volumes_Å3": {"Pb": 43.8, "Y": 17.2, "I": 49.1}}, "ground_state": {"method": "r²SCAN+rVV10", "program": "our DFT code", "energy_above_hull_meV_per_atom": 0, "magnetic_order": "none"}, "notes_on_the_results": {"notes": ["The remaining notes are on the crystal's structure and ground state.", "Spin–orbit coupling takes the ground state's density of states at the Fermi level from 0.00 to 0.09 per eV per atom."]}, "run_times": {"this_property": ["Our DFT code, r²SCAN+rVV10 single point with Bader charges (5 atoms, 338 k-points): 18 s on 4 vCPUs (Intel Xeon)."]}}